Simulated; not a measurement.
{"formula": "NaBaYBr6", "space_group": "P-31c", "property": "orbital make-up of the electronic states", "method": {"name": "r²SCAN+rVV10, with Löwdin's projections of the states", "program": "our DFT code", "known_error": "In our tests on 61 crystals, our DFT code and VASP agreed within 0.05 eV on a centre and 1 point on a share nine times in ten, but another choice of orbitals often changes a share by 10 to 60% of itself, and typically moves a centre by 0.1 eV, or by 0.3 for an early metal's d and 0.7 for a metal's p."}, "notes": ["Our DFT code projects the states on free atoms' orbitals, made orthogonal by Löwdin's method, and our own script averages over energy, so counts and shares are approximate.", "A shell's centre is the mean energy of the middle 80% of its filled states, over all its element's atoms, and its marks are the means around their 10% and 90% points. Its count includes its share of the bonds, so a formally empty shell has one too.", "Energies are from the valence-band top, and states are counted down to −17 eV. A shell may have gaps between its marks, so its centre is a mean and needn't be a level. Weight in a distant band can pull a mark far out, and the centre too.", "The shares of the highest filled and the lowest empty state are means over any states that are degenerate with them. Those within 0.3 eV can differ, since a flatter band nearby can outweigh that state.", "The rest of the states lies in shells that aren't named, such as most elements' outer s, or in no orbital, as between the atoms. Most metals' empty p shells aren't projected on, so their neighbours' counts and shares take in part of that weight.", "The empty d shell of Ba is projected on for the shares, and not for the counts.", "The d shells of Ba and Y are wide enough to take in part of the neighbours' states, so their weight in the filled states can be too high.", "These states are calculated without spin–orbit coupling, which would split Ba 5p and Br 4p.", "The remaining notes are on the crystal's structure and ground state.", "The gap of a halide in r²SCAN+rVV10 is typically 25 to 35% too narrow, by our tests."], "structure": {"cell": {"a": 7.355, "c": 13.586}, "sites": [["Na", "2c", "1/3", "2/3", 0.25], ["Ba", "2b", 0, 0, 0], ["Y", "2d", "2/3", "1/3", 0.25], ["Br", "12i", 0.0121, 0.369, 0.6311]], "relaxed_in": "r²SCAN+rVV10", "starting_structure": "a calculated one from the Alexandria database"}, "values": {"filled_shells": {"Ba 5p": {"electrons_per_atom": 6.0, "centre_eV": -11.14, "lower_mark_eV": -11.7, "upper_mark_eV": -11.1}, "Y 4d": {"electrons_per_atom": 1.6, "centre_eV": null, "lower_mark_eV": null, "upper_mark_eV": -0.9}, "Br 4p": {"electrons_per_atom": 5.6, "centre_eV": -1.01, "lower_mark_eV": -2.0, "upper_mark_eV": -0.2}}, "shares_within_0.3_eV_of_the_valence_band_top_percent": {"Br 4p": 98, "Ba 5d": 1, "the rest": 1}, "shares_within_0.3_eV_of_the_conduction_band_bottom_percent": {"Y 4d": 79, "Br 4p": 8, "Ba 5d": 7, "the rest": 6}, "shares_of_the_highest_filled_state_percent": {"Br 4p": 99, "Ba 5d": 1}, "shares_of_the_lowest_empty_state_percent": {"Y 4d": 72, "Ba 5d": 14, "Br 4p": 5, "the rest": 9}}, "ground_state": {"method": "r²SCAN+rVV10", "program": "our DFT code", "energy_above_hull_meV_per_atom": 39, "magnetic_order": "none"}, "notes_on_the_results": {"notes": ["Part of Y 4d lies far down, among the s bands, which pull its lower mark down to −12.7 eV, and can pull its centre too, which comes out at −2.61 eV, so neither is given as a value.", "The highest energy at which Ba 5p holds most of the states is −11.06 eV, and the next band begins 8.65 eV above that."]}, "run_times": {"this_property": ["Our DFT code, r²SCAN+rVV10 single point with density of states, 2 runs (18 atoms, 48 k-points, 324-point k-mesh for the density of states): 34 to 42 s each on 16 vCPUs (Intel Xeon).", "Of these, the runs added for the analysis of the shells (methods run: r²SCAN+rVV10) used 9.1 vCPU-minutes.", "Of these, the runs added for the analysis of the band edges (methods run: r²SCAN+rVV10) used 11 vCPU-minutes.", "A calculation may also rest on runs that weren't added for it."]}}